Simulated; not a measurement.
{"reaction": "Ga(OH)3 → Ga(OH)2 + OH", "what": "Loss of OH from trihydroxogallium as a radical, in the gas", "ligands": {"OH": "hydroxo"}, "about": "Each species is calculated as one uncharged molecule in vacuum, in its lowest form found, whatever its form in a real solid, liquid or vapour. Molecules are chosen to fill series, and some have never been made.", "series": ["Loss of OH from M(OH)3 as a radical, in the gas", "Loss of X from Ga(OH)2X as a radical, in the gas", "Loss of X from GaX3 as a radical, in the gas", "Loss of OH from Ga(OH)2Z as a radical, in the gas", "Loss of OH from Ga(OH)Z2 as a radical, in the gas", "Loss of OH from Ga(OH)ₙMe₃₋ₙ as a radical, in the gas", "Loss of OH from Ga(OH)ₙF₃₋ₙ as a radical, in the gas", "Loss of OH from Ga(OH)ₙ(NMe2)₃₋ₙ as a radical, in the gas", "Loss of OH from Ga(OH)ₙCl₃₋ₙ as a radical, in the gas", "Loss of OH from Ga(OH)ₙ as a radical, in the gas"], "method": {"program": "The DFT code, in Gaussian basis sets, with all electrons and scalar relativity (X2C).", "structures": "Shapes, conformers and spins were searched with the learned potential OrbMol-v2. The lowest few of each spin were then relaxed in PBE0-D3(BJ), which also gave the harmonic vibrations. That used x2c-TZVPPall on C and H, and the energies' basis on other atoms.", "energies": "Single points on those structures, each with a search for lower electronic states, in x2c-TZVPPall (quadruple zeta from K on) with added diffuse functions, and with no counterpoise correction. Open shells are unrestricted, and so is a singlet where that lowers it. Each species has the spin that is lowest in ωB97M-V, which is the main method. ωB97M(2) is a double hybrid.", "CCSD(T)": "On restricted Hartree–Fock orbitals, in x2c-TZVPPall, plus MP2's change on going to x2c-QZVPPall with added diffuse functions. Hf to Hg instead have cc-pwCVTZ-PP and cc-pwCVQZ-PP, with core potentials. The valence is correlated, with any shells just under it, and the rest is frozen. It isn't extrapolated to a complete basis.", "thermal_terms": "An ideal gas at 1 bar, of rigid rotors with PBE0-D3(BJ)'s unscaled harmonic vibrations. The entropy of modes under about 100 cm⁻¹ is damped by Grimme's formula. Only one conformer counts, so entropies and free energies of floppy molecules are rough. All the methods share these terms, and the spin–orbit shift.", "charges_and_bond_orders": "Intrinsic charges and spin populations come from the DFT code's own form of intrinsic atomic orbitals, and bond orders are Wiberg–Mayer indices in similar orbitals.", "spin_orbit_coupling": "Only degenerate radicals' first-order lowering is counted, from their PBE0 orbitals, or for a free atom from the DFT code's built-in PBE atom."}, "check_against_measurements": "This reaction counts as unchecked, as the check had too few cases like it. On 36 measured main-group bond enthalpies (nearly all to H, halogens or alkyls, and none of them to Ga or In), ωB97M-V is off by a mean of 10 kJ/mol (3.1%), and passes the marks that were set beforehand.", "check_of_the_search": "Of 139 random reactions that were searched again, with 2.5 times the effort and other random starts, 0 of 263 species and 2 of 32 saddles came out over 4 kJ/mol lower. The largest fall in a barrier was 41 kJ/mol (13%). The reaction enthalpies moved by a mean of 0.1 kJ/mol (0.04%). That leaves out 1 whose repeat hadn't ended.", "products_less_reactants": {"enthalpy_at_298_K_kJ_per_mol": {"ωB97M-V": 419.9, "PBE0-D3(BJ)": 408.4, "r²SCAN-D4": 405.2, "ωB97M(2)": 428.3, "CCSD(T)": 433.2}, "agreement": "The 5 values agree on its sign. They span 28 kJ/mol, or 7% of ωB97M-V's.", "its_parts_kJ_per_mol": {"ωB97M-V electronic energy": 431.9, "spin–orbit shift": -0.8, "PBE0-D3(BJ) zero-point energy": -16.2, "heating to 298 K": 5.1}, "PBE0-D3(BJ)_entropy_at_298_K_J_per_mol_K": 159, "ωB97M-V_Gibbs_energy_at_1_bar_kJ_per_mol": {"298 K": 373, "500 K": 340, "700 K": 308}, "D3(BJ)_dispersion's_part_of_PBE0's_value_kJ_per_mol": 2.4}, "the_broken_bond_in_PBE0-D3(BJ)": {"ligand": "OH", "distances_Å": {"Ga–O": 1.766}, "bond_order": 0.86, "relaxed_force_constant_N_per_m": 394, "ligand's_intrinsic_charge_e": -0.44, "ligand's_Bader_charge_e": -0.63, "electronic_energy_to_part_the_unrelaxed_fragments_kJ_per_mol": 427, "their_relaxation_afterwards_kJ_per_mol": {"the rest": -7, "the ligand": 0}}, "ceilings_on_the_rate": {"method": "A rough ceiling, as no path was searched: the equilibrium constant, times the rate at which the two products would rejoin if every collision of hard spheres 5 Å across did so, and at most kT/h. A barrier to rejoining, a change of spin or the need to line up makes the real rate lower, perhaps by powers of ten. It's the forward rate alone, in the high-pressure limit, so a small molecule at a reactor's pressure can be far slower, and a surface far faster. The rates aren't checked against measurements, and an error of 10 kJ/mol changes one 8-fold at 300 °C. The methods share their entropies, whose error can be tenfold too, and isn't in the spread.", "200 °C": {"log10_of_the_rate_per_s": {"ωB97M-V": -28.0, "PBE0-D3(BJ)": -26.8, "r²SCAN-D4": -26.4, "ωB97M(2)": -29.0, "CCSD(T)": -29.5}, "spread_across_methods_in_powers_of_ten": 3.1, "in_ωB97M-V": {"set_by": "the products' parting", "ΔH_kJ_per_mol": 420, "log10_of_the_prefactor_of_exp(−ΔH/RT)_per_s": 18.3}}, "300 °C": {"log10_of_the_rate_per_s": {"ωB97M-V": -20.0, "PBE0-D3(BJ)": -18.9, "r²SCAN-D4": -18.6, "ωB97M(2)": -20.7, "CCSD(T)": -21.2}, "spread_across_methods_in_powers_of_ten": 2.5, "in_ωB97M-V": {"set_by": "the products' parting", "ΔH_kJ_per_mol": 419, "log10_of_the_prefactor_of_exp(−ΔH/RT)_per_s": 18.2}}, "400 °C": {"log10_of_the_rate_per_s": {"ωB97M-V": -14.3, "PBE0-D3(BJ)": -13.4, "r²SCAN-D4": -13.2, "ωB97M(2)": -15.0, "CCSD(T)": -15.4}, "spread_across_methods_in_powers_of_ten": 2.2, "in_ωB97M-V": {"set_by": "the products' parting", "ΔH_kJ_per_mol": 419, "log10_of_the_prefactor_of_exp(−ΔH/RT)_per_s": 18.2}}}, "species": [{"species": "Ga(OH)3", "name": "trihydroxogallium", "formula": "H3GaO3", "spin": "singlet", "starts_relaxed": {"by the learned potential": 32, "by DFT, until clearly higher": 3}, "in_PBE0-D3(BJ)": {"bonds_to_the_centre": [{"ligand": "OH", "count": 3, "distances_Å": {"Ga–O": 1.766}, "bond_order": 0.86, "relaxed_force_constant_N_per_m": 394, "ligand's_intrinsic_charge_e": -0.44}], "angles_degrees": {"O–Ga–O": [120]}, "centre's_charge_e": {"intrinsic": 1.31, "Bader": 1.88}, "dipole_moment_D": 0.01, "highest_filled_level_eV": -9.06, "orbital_gap_eV": 7.77, "zero_point_energy_kJ_per_mol": 107.8, "entropy_at_298_K_J_per_mol_K": 316, "strongest_harmonic_infrared_bands_[cm⁻¹,km/mol]": [[171, 45], [312, 290], [734, 253], [877, 245], [3911, 202]], "atoms_Å": "Ga 0.000 0.000 0.000; O 1.540 -0.610 -0.611; H 2.002 0.014 -1.174; O -0.547 1.618 -0.447; H -1.394 1.851 -0.065; O -0.994 -1.009 1.055; H -0.606 -1.867 1.237"}}, {"species": "Ga(OH)2", "name": "dihydroxogallium", "formula": "H2GaO2", "spin": "doublet", "⟨S²⟩_in_ωB97M-V": 0.755, "starts_relaxed": {"by the learned potential": 32, "by DFT, until clearly higher": 4}, "in_PBE0-D3(BJ)": {"bonds_to_the_centre": [{"ligand": "OH", "count": 2, "distances_Å": {"Ga–O": 1.79}, "bond_order": 0.94, "relaxed_force_constant_N_per_m": 332, "ligand's_intrinsic_charge_e": -0.41}], "angles_degrees": {"O–Ga–O": [113]}, "centre's_charge_e": {"intrinsic": 0.83, "Bader": 1.21}, "centre's_intrinsic_spin_population": 0.69, "dipole_moment_D": 2.9, "highest_filled_level_eV": -6.47, "orbital_gap_eV": 3.18, "zero_point_energy_kJ_per_mol": 69.0, "entropy_at_298_K_J_per_mol_K": 292, "strongest_harmonic_infrared_bands_[cm⁻¹,km/mol]": [[324, 149], [670, 166], [788, 53], [841, 121], [3910, 160]], "atoms_Å": "Ga 0.000 0.000 0.000; O 0.129 1.344 -1.174; H 1.022 1.514 -1.477; O -1.677 -0.298 0.550; H -1.759 -1.017 1.179"}}, {"species": "OH", "name": "hydroxyl radical", "formula": "HO", "smiles": "[OH]", "spin": "doublet", "⟨S²⟩_in_ωB97M-V": 0.753}], "run_times": ["search over shapes, conformers and spins, with the learned potential OrbMol-v2, 3 runs (2 to 7 atoms): 14 to 32 s each on 4 vCPUs (AMD EPYC, Intel Xeon).", "PBE0-D3(BJ) relaxations and vibrations, in the DFT code, 3 runs (2 to 7 atoms): 5 to 188 s each on 4 vCPUs (AMD EPYC).", "single points in four functionals, with PBE0's charges and bond orders, in the DFT code, 3 runs (2 to 7 atoms): 8 to 55 s each on 4 vCPUs (AMD EPYC).", "CCSD(T) in a triple-zeta basis, and MP2 in a quadruple-zeta one, in the DFT code, 2 runs (5 to 7 atoms): 22 to 23 s each on 8 vCPUs (AMD EPYC).", "CCSD(T) in a triple-zeta basis, and MP2 in a quadruple-zeta one, in the DFT code (2 atoms): 3 s on 4 vCPUs (AMD EPYC).", "PBE0-D3(BJ) single points of the two unrelaxed fragments, in the DFT code (5 atoms): 6 s on 4 vCPUs (AMD EPYC)."]}